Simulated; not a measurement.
{"formula": "MgIn2Al", "space_group": "I-4m2", "property": "orbital make-up of the electronic states", "method": {"name": "r²SCAN, with Löwdin's projections of the states", "program": "our DFT code", "known_error": "In our tests on 61 crystals, our DFT code and VASP agreed within 0.05 eV on a centre and 1 point on a share nine times in ten, but another choice of orbitals often changes a share by 10 to 60% of itself, and typically moves a centre by 0.1 eV, or by 0.3 for an early metal's d and 0.7 for a metal's p."}, "notes": ["Our DFT code projects the states on free atoms' orbitals, made orthogonal by Löwdin's method, and our own script averages over energy, so counts and shares are approximate.", "A shell's centre is the mean energy of the middle 80% of its filled states, over all its element's atoms, and its marks are the means around their 10% and 90% points. Its count includes its share of the bonds, so a formally empty shell has one too.", "Energies are from the Fermi level, and states are counted down to −17 eV. A shell may have gaps between its marks, so its centre is a mean and needn't be a level. Weight in a distant band can pull a mark far out, and the centre too.", "Densities of states are of both spins, and are converged to about 5%, except beside narrow peaks and in dips. Those at the Fermi level are averaged over about 0.1 eV, so beside a steep edge they take in its tail.", "The rest of the states lies in shells that aren't named, such as most elements' outer s, or in no orbital, as between the atoms. Most metals' empty p shells aren't projected on, so their neighbours' counts and shares take in part of that weight.", "These states are calculated without spin–orbit coupling, which would split In 5p."], "values": {"filled_shells": {"In 5s": {"electrons_per_atom": 1.3, "centre_eV": -5.16, "lower_mark_eV": -8.9, "upper_mark_eV": -1.1}, "In 5p": {"electrons_per_atom": 2.2, "centre_eV": -3.65, "lower_mark_eV": -7.7, "upper_mark_eV": -0.7}, "Al 3p": {"electrons_per_atom": 2.2, "centre_eV": -3.49, "lower_mark_eV": -7.9, "upper_mark_eV": -0.6}}, "states_at_the_fermi_level_per_eV_per_atom": 0.38, "mean_states_per_eV_per_atom_in_ranges_from_the_fermi_level": {"−1.5 to 0 eV": 0.37, "−0.3 to 0 eV": 0.39, "0 to 0.3 eV": 0.38, "0 to 1.5 eV": 0.42}, "shares_at_the_fermi_level_percent": {"In 5p": 40, "Al 3p": 20, "In 5s": 17, "the rest": 22}, "states_at_the_fermi_level_per_eV_per_atom_of_its_element": {"In 5s": 0.13, "In 5p": 0.31, "Al 3p": 0.31}}, "structure": {"cell": {"a": 4.358, "c": 9.237}, "sites": [["Mg", "2a", 0, 0, 0], ["In", "2b", 0, 0, 0.5], ["In", "2c", 0, 0.5, 0.25], ["Al", "2d", 0, 0.5, 0.75]], "relaxed_in": "r²SCAN", "starting_structure": "a calculated one from the Alexandria database"}, "ground_state": {"method": "r²SCAN", "program": "our DFT code", "energy_above_hull_meV_per_atom": 111, "magnetic_order": "none"}, "notes_on_the_results": {"notes": ["Within 1.5 eV of the Fermi level the density of states, per eV and atom and averaged over about 0.1 eV, is highest (0.47) at +1.05 eV. Within 1.5 eV of the Fermi level it is lowest (0.34) at −1.15 eV."]}, "run_times": {"this_property": ["Our DFT code, r²SCAN single point with density of states (4 atoms, 9×9×9 k-mesh, 17×17×17 k-mesh for the density of states): 73 s on 4 vCPUs (Intel Xeon)."]}}